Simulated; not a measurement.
{"formula": "BaMgNiF7", "space_group": "P2_1/c", "property": "band gap", "method": {"name": "HSE06, without phonons or spin–orbit coupling", "program": "dft", "known_error": "In our tests on 44 magnetic insulators of 3d metals, HSE06 missed the measured gap, mostly an edge of absorption, by 0.7 eV on average, and was usually too wide."}, "notes": ["Excitations within a partly filled d shell can absorb light far below this gap.", "Coordinates of k are in the reciprocal axes of the conventional cell.", "The remaining notes are on the crystal's structure and ground state.", "r²SCAN+U can choose the wrong magnetic order, or give one to a crystal that really has none."], "caution": "The crystal's structure or ground state is in some doubt; see the notes after the results.", "structure": {"cell": {"a": 5.55, "b": 9.739, "c": 9.33, "beta": 93.25}, "sites": [["Ba", "4e", 0.2339, 0.1854, 0.4964], ["Mg", "4e", 0.1973, 0.6007, 0.3108], ["Ni", "4e", 0.3062, 0.6159, 0.6886], ["F", "4e", 0.0284, 0.7172, 0.7568], ["F", "4e", 0.1277, 0.5423, 0.1203], ["F", "4e", 0.1289, 0.0431, 0.1334], ["F", "4e", 0.2426, 0.6879, 0.5118], ["F", "4e", 0.3759, 0.549, 0.8612], ["F", "4e", 0.3884, 0.0555, 0.8746], ["F", "4e", 0.4752, 0.7193, 0.2516]], "relaxed_in": "r²SCAN+U (U = 2.4 eV on Ni)", "starting_structure": "a calculated one from the Materials Project"}, "values": {"band_gap_eV": 3.11, "gap_type": "direct", "valence_top_at": "zone-boundary point k = (0.5, 0, 0)", "conduction_bottom_at": "zone-boundary point k = (0.5, 0, 0)", "least_direct_gap_eV": 3.11, "sizes_of_the_largest_moments_within_atomic_spheres_μB": {"Ni": 0.85}}, "ground_state": {"method": "r²SCAN+U", "program": "dft", "energy_above_hull_meV_per_atom": 26, "band_gap_eV": 1.29, "magnetic_order": "ferromagnetic", "kind_of_order_is_decided_in_this_method": false}, "notes_on_the_results": {"notes": ["Both edges belong to the majority spin.", "The remaining notes are on the crystal's structure and ground state.", "The magnetic order is undecided, since the lowest states are too close to rank with confidence.", "The gap depends on the order: in r²SCAN+U and on the same k-points, another state, with opposed spins and no net moment, has a gap that is 0.09 eV wider."]}, "run_times": {"this_property": ["HSE06 single point with band energies (40 atoms, 16 k-points, bands at 4 k-points, spin-polarised): 84 s on 32 vCPUs (AMD EPYC)."]}}